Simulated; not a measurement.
{"formula": "Sr2TmRuO6", "space_group": "P2_1/c", "property": "altermagnetism and spin splitting", "method": {"name": "r²SCAN", "program": "our DFT code", "known_error": "Its classing of a given order agreed with a second analysis for all 137 antiferromagnets in our tests, and r²SCAN overstated the largest splitting by 40% in the one metal that we set against photoemission (Yang et al., arXiv:2405.12575)."}, "notes": ["A mean splitting is over a k-mesh with points where symmetry allows no splitting, which in our tests made it typically 5% too low, and can hide most of a small one.", "The class leaves out the moments of the 4f electrons that are held in the core, and so holds only while those have no order of their own.", "The remaining notes are on the crystal's structure and ground state.", "Tm is calculated as trivalent, with its 4f electrons held in the core, so their moment and levels are left out. Its PAW file is pslibrary's, regenerated with an added f projector that was set by agreement with VASP.", "Tm's empty 4f level may really lie below the conduction band, and narrow the gap.", "r²SCAN can choose the wrong magnetic order, or give one to a crystal that really has none."], "caution": "Some of these results are doubtful; see the notes after them.", "structure": {"cell": {"a": 5.738, "b": 5.754, "c": 9.916, "beta": 125.09}, "sites": [["Sr", "4e", 0.2568, 0.0283, 0.7508], ["Tm", "2a", 0, 0, 0], ["Ru", "2d", 0.5, 0, 0.5], ["O", "4e", 0.1979, 0.0135, 0.2642], ["O", "4e", 0.2677, 0.7055, 0.0346], ["O", "4e", 0.3321, 0.2313, 0.0355]], "relaxed_in": "r²SCAN", "starting_structure": "a calculated one from the Materials Project"}, "values": {"is_altermagnet_without_4f_moments": true, "largest_spin_moment_within_a_sphere_without_4f_moments_μB": 1.59, "wave_type": "d", "mean_splitting_in_the_top_1_eV_of_filled_states_eV": 0.012, "mean_splitting_in_the_bottom_1_eV_of_empty_states_eV": 0.007, "largest_splitting_in_those_filled_states_eV": 0.09, "is_clearly_below_other_sorts_of_order": false, "best_other_order_less_best_altermagnet_meV_per_magnetic_atom": -0.9}, "ground_state": {"method": "r²SCAN", "program": "our DFT code", "energy_above_hull_meV_per_atom": 0, "magnetic_order_without_4f_moments": "antiferromagnetic"}, "notes_on_the_results": {"notes": ["These values belong to the calculated collinear order, which may well not be the real one, and another order would have others. With no atom moved, an order that alternates from cell to cell lies 0.9 meV per Ru lower than the order that the search found.", "In the calculated order, spins are opposed in 2/3 of the Ru–Ru pairs at 5.74 Å and in none at 8.12 Å. The real crystal's pattern can be another.", "It is an altermagnet, of d-wave type. No translation or inversion takes one spin's atoms to the other's, but a twofold screw rotation does. So the two spins' bands are split, with a sign that changes across two surfaces through Γ. Of the orders that were searched, the best that isn't an altermagnet lies within 0.5 meV per Ru of it, which is too close to rank. That compares the best order of each sort on the structure and k-points of the search's rougher runs, and so leaves out what each gains by relaxing. The two oppose about the same shares of the near pairs of spins, so a list of orders by those shares may show them as one. An order that alternates from cell to cell is no altermagnet. For each of the 7 distinct ways to double the cell, the one that is most like this order was also run, with no atom moved from this order's own relaxed structure. The lowest of those, which alternates across the (110) planes, lies 0.9 meV per Ru lower. The energy that is given for the best other order counts the lowest of the doubled cells too.", "The splittings leave out spin–orbit coupling, and are between each band and the same band of the other spin at its k-point. The largest splitting found in the top 1 eV of the filled states is 0.090 eV, between −1.04 and −0.94 eV from the valence top, at a point near k = (0.3, 0.3, 0.08). Bands are paired in order of energy, which understates a splitting where they cross. Here k is in the reciprocal axes of the conventional cell.", "The remaining notes are on the crystal's structure and ground state.", "Without a U, the gap in r²SCAN of a compound with moments on an open d shell can be several times too narrow.", "The ground state leaves out spin–orbit coupling, which is strong on Ru, and can change or remove the moments, and with them the order and any gap."]}, "run_times": {"this_property": ["Our DFT code, r²SCAN single point, 8 runs (spin-polarised): from 19 s (20 atoms, 64 k-points) to 50 s (40 atoms, 32 k-points) on 16 vCPUs (AMD EPYC), summing to 5.1 min."]}}